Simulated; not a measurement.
{"formula": "WMoSe3S", "space_group": "P3m1", "property": "band gap under pressure", "method": {"name": "r²SCAN+rVV10, from cells of slightly less and more volume with the shape and atoms relaxed, at 0 K", "program": "dft", "known_error": "In our tests of r²SCAN on nine mostly stiff crystals without moments, the gap's dE/d ln V was on average 1.0 eV from the measured one and its dE/dP 7 meV per GPa, though a soft crystal's error per GPa can be many times that."}, "notes": ["Its molecules, chains or layers are only weakly bound to one another, so the modulus, and any slope per GPa, is rough.", "The slopes leave out spin–orbit coupling, which can change them."], "caution": "Some of these results are doubtful; see the notes after them.", "structure": {"cell": {"a": 3.267, "c": 25.938}, "sites": [["W", "1a", 0, 0, 0], ["W", "1b", "1/3", "2/3", 0.2461], ["Mo", "1a", 0, 0, 0.5004], ["Mo", "1b", "1/3", "2/3", 0.7541], ["Se", "1a", 0, 0, 0.1815], ["Se", "1a", 0, 0, 0.3108], ["Se", "1a", 0, 0, 0.6897], ["Se", "1a", 0, 0, 0.8185], ["Se", "1b", "1/3", "2/3", 0.4359], ["Se", "1b", "1/3", "2/3", 0.5648], ["S", "1b", "1/3", "2/3", 0.059], ["S", "1b", "1/3", "2/3", 0.941]], "relaxed_in": "r²SCAN+rVV10", "starting_structure": "a calculated one from the Alexandria database"}, "values": {"gap_slope_with_pressure_meV_per_GPa": -16.5, "gap_slope_with_log_volume_eV": 0.65, "least_direct_gap_slope_with_log_volume_eV": -1.59, "hydrostatic_bulk_modulus_GPa": 39.5}, "ground_state": {"method": "r²SCAN+rVV10", "program": "dft", "energy_above_hull_meV_per_atom": 11, "band_gap_eV": 0.66, "band_gap_with_spin_orbit_eV": 0.59, "magnetic_order": "none"}, "notes_on_the_results": {"notes": ["With 2% less and more volume (steps of 0.02 in ln V), and the shape and atoms relaxed, the pressure changes by +0.90 and −0.68 GPa, which is a bulk modulus of 39.5 GPa. Each 1% of volume changes a by 0.12% and c by 0.75%.", "The r²SCAN+rVV10 gap changes by −17 meV when squeezed and by +9 meV when stretched, so dE/d ln V is 0.65 eV and dE/dP is −16.5 meV per GPa. The two sides differ, so that slope is rough.", "The least direct gap changes by +31 meV when squeezed and by −33 meV when stretched, so its dE/d ln V is −1.59 eV and its dE/dP is 40.3 meV per GPa.", "A slope of under 1 eV in the volume is within the method's error, so even its sign is unsure.", "The remaining notes are on the crystal's structure and ground state.", "At its size, the gap in r²SCAN+rVV10 is typically 20 to 40% too narrow, by our tests, and can be under half the real one."]}, "run_times": {"this_property": ["r²SCAN+rVV10 relaxation in a fixed cell, 7 runs (12 atoms, 225 k-points): from 14 s (2 steps) to 22 s (4 steps) on 16 vCPUs (AMD EPYC), summing to 1.9 min.", "r²SCAN+rVV10 single point with band energies, 3 runs (12 atoms, 144 k-points, bands at 27 k-points): 25 to 28 s each on 4 vCPUs (AMD EPYC), summing to 79 s.", "Together these used 36 vCPU-minutes."]}}